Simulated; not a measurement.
{"formula": "CdGa4Sb4Se", "space_group": "R3m", "property": "point defect", "of": {"defect": "Si on Ga's site", "site": ["Ga", "3a", 0, 0, 0.5979]}, "method": {"name": "DD-RSH-CAM supercell at one k-point, with the atoms held where r²SCAN+rVV10 left them after a search in PBEsol, and corrected for its size", "program": "VASP 6.6.1, with our DFT code for the band gap and the permittivities, and pydefect 0.10.1 for the correction", "known_error": "Seventeen donors' levels were 0.19 eV from measured ones on average, but the six deeper than 0.1 eV were 0.4 off and the worst 1.7."}, "notes": ["Those differ slightly, which adds to the error of any difference between the runs, and can by itself fail a check.", "Only the nearest neighbours are listed, so longer bonds may be left out.", "A shallow level's depth isn't the hybrid's own, since the model takes its mass and permittivity from the study in r²SCAN.", "The remaining notes are on the crystal's structure and ground state.", "The ground state's two gaps alone don't show whether spin–orbit coupling has inverted the bands.", "With spin–orbit coupling a gap in r²SCAN+rVV10 is usually too narrow, unless the bands are inverted, so it needn't be nearer the real one than the gap without."], "caution": "Some of these results are doubtful; see the notes after them.", "structure": {"cell": {"a": 4.312, "c": 53.007}, "sites": [["Cd", "3a", 0, 0, 0], ["Ga", "3a", 0, 0, 0.1981], ["Ga", "3a", 0, 0, 0.3986], ["Ga", "3a", 0, 0, 0.5979], ["Ga", "3a", 0, 0, 0.7982], ["Sb", "3a", 0, 0, 0.1481], ["Sb", "3a", 0, 0, 0.5479], ["Sb", "3a", 0, 0, 0.7481], ["Sb", "3a", 0, 0, 0.9478], ["Se", "3a", 0, 0, 0.3526]], "relaxed_in": "r²SCAN+rVV10", "starting_structure": "a calculated one, made by putting other elements into a structure from the Materials Project or the Crystallography Open Database and relaxing it with the learned potential PET-OMat"}, "values": {"host_band_gap_eV": 0.91, "stable_charges": [1, 0], "transition_levels": [{"charges": "+1/0", "above_valence_band_eV": 0.91, "below_conduction_band_eV": 0.0, "kind": "shallow donor"}]}, "ground_state": {"method": "r²SCAN+rVV10", "program": "our DFT code", "energy_above_hull_meV_per_atom": 7, "magnetic_order": "none"}, "notes_on_the_results": {"notes": ["Charges from +1 to −1 were calculated, in a supercell of 70 atoms whose images lie 11.4 Å apart. There, at one mean-value k-point, away from Γ, VASP relaxed 13 defect structures with PBEsol, and then, with r²SCAN+rVV10, the best at each charge that the defect held. A relaxation stops, often at its first step in the second functional, once it is predicted to gain under 4 meV more in the first or 8 meV in the second, and that gain is counted. One that runs out of steps may have up to 50 meV left. The size correction (after Kumagai and Oba) uses a static permittivity of 13.3, from our DFT code's perturbation theory with r²SCAN. That functional gives this crystal a direct gap of only 0.47 eV, so the permittivity is a rough one, from a coarse k-mesh that avoids the points of high symmetry. Of three sites it is on the one that is lowest at a charge of +1, by 0.24 and 0.34 eV in PBEsol. Its other charges were started only there, and on another site its levels may differ. Of the four sites that Ga has, only three were calculated.", "VASP then ran DD-RSH-CAM on two of the defect's structures and on the perfect cell, with the atoms held. Those are the states that were stable in r²SCAN or might become so, and the hybrid hasn't tested any other charge. The valence-band top is the perfect cell's highest level, moved by r²SCAN's step from its k-point to the true top, and the gap of 0.9 eV is DD-RSH-CAM's by our DFT code. These values leave out spin–orbit coupling, which narrows the ground state's gap by 0.21 eV. DD-RSH-CAM's share of exact exchange falls from 100% at short range to 8% at long range, which is the inverse of the crystal's electronic permittivity, and is half way between at 0.4 Å.", "As the Fermi level rises through the gap, the defect's charge goes from +1 to 0. (+1/0) is shallow: no deeper state of its electron was found, and a hydrogen-like model with a calculated band mass of 0.076 free-electron masses binds it by under 0.01 eV. No negative state was found to be stable in the gap.", "Counting from the valence-band top, the study from r²SCAN+rVV10's energies, in HSE06's gap of 0.8 eV, has (+1/0) shallow, under 0.01 eV from the conduction-band bottom by a hydrogen-like model.", "At a charge of +1, it has 4 Sb at 2.59 to 2.63 Å, where Ga had 4 Sb at 2.64 Å.", "In DD-RSH-CAM some of the charge is in a band at a charge of 0, so that state is left out.", "At a charge of −1 the extra electrons spread widely from each of the search's usual starting structures that settled in PBEsol, whose conduction band lies too low. So four distorted starting structures were relaxed again at a k-point where that band lies 0.45 eV higher. The lowest structure that kept those electrons localised was relaxed in r²SCAN+rVV10 at the usual k-point, and kept them there too.", "These further numbers aren't settled. A state at a charge of 0 isn't counted, since some of the charge is in a band. If it is counted, then by DD-RSH-CAM's own states, at +1 and 0, (+1/0) lies 0.33 eV inside the conduction band. The energy of so spread an electron depends on the cell. At its one k-point, the perfect crystal's lowest empty level lies 0.67 eV above the conduction-band bottom, and the electron gains up to 0.11 eV by exchange with itself.", "The remaining notes are on the crystal's structure and ground state.", "In r²SCAN+rVV10, a gap as narrow as this crystal's is often half the real one, or less."]}, "run_times": {"this_property": ["Our DFT code, r²SCAN DFPT permittivity and Born charges with their ground state (10 atoms, 169 k-points, 1,352-point k-mesh for the density and further k-points of its own for the field's response): 5.6 min on 16 vCPUs (AMD EPYC).", "Our DFT code, RPA@r²SCAN dielectric matrix at one q-point with its ground state (10 atoms, 4 k-points, 1,187 empty bands, 150 eV screening cutoff): 27 s on 16 vCPUs (AMD EPYC).", "Our DFT code, DD-RSH-CAM single point (10 atoms, 64 k-points): 94 s on 16 vCPUs (AMD EPYC).", "Our DFT code, DD-RSH-CAM's screened stand-in single point with band energies (10 atoms, 64 k-points, bands at 3 k-points): 2.6 min on 16 vCPUs (AMD EPYC).", "Our DFT code, r²SCAN single point, 2 runs (10 atoms): 5 s (49 k-points) and 10 s (169 k-points) on 4 vCPUs (AMD EPYC 9R45).", "Our DFT code, r²SCAN single point with band energies, 2 runs (10 atoms, 100 k-points): 11 s (bands at 20 k-points) and 19 s (bands at 55 k-points) on 4 vCPUs.", "Our DFT code, HSE06 single point with band energies (10 atoms, 64 k-points, bands at 3 k-points): 2.7 min on 16 vCPUs (AMD EPYC).", "Our DFT code, r²SCAN single point with band energies (10 atoms, 100 k-points, bands at 4 k-points): 11 s on 4 vCPUs (AMD EPYC).", "Our DFT code, r²SCAN DFPT permittivity and Born charges with their ground state (10 atoms, 25 k-points): 5.5 min on 4 vCPUs (AMD EPYC).", "Our DFT code, r²SCAN DFPT Γ-point phonons with their ground state (10 atoms, 25 k-points): 6.0 min on 16 vCPUs (AMD EPYC).", "pydefect, finite-size charge corrections, 14 runs: 2 to 4 s each on 4 vCPUs (AMD EPYC), summing to 37 s.", "Its runs, timed or not, include those on the perfect crystal, and the semilocal search for the defect's structures."]}}